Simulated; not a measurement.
{"formula": "LiZnN", "space_group": "F-43m", "property": "the gap in a hybrid made for molecules, with unscreened exchange at long range", "method": {"name": "a long-range corrected hybrid, starting from the crystal as relaxed in r²SCAN", "program": "dft", "settings": {"hybrid": "CAM-B3LYP"}, "run_in": "CAM-B3LYP", "as_run": ["The DFT code calculated the crystal as relaxed in r²SCAN, with no atom moved, in CAM-B3LYP, which has 19% exact exchange at short range and 65% at long range, with parameters fitted to molecules."], "in_general": "CAM-B3LYP (Yanai et al., 2004) and LC-ωPBE (Vydrov and Scuseria, 2006) lack a crystal's screening. Spin–orbit coupling and zero-point motion are left out. Allowing for those, in our tests CAM-B3LYP's gaps were 1 to 3 eV too wide in semiconductors and main-group oxides, and LC-ωPBE's 4 to 5, reaching 5 and 7 with partly filled d shells. CAM-B3LYP was within about 1 eV in alkali halides and alkaline-earth fluorides. The DFT code gives the levels and the moments. Our own scripts find the band edges, taking levels between the k-mesh's points from a like hybrid of shorter range."}, "notes": ["The DFT code calculated the crystal as relaxed in r²SCAN, with no atom moved, in CAM-B3LYP, which has 19% exact exchange at short range and 65% at long range, with parameters fitted to molecules."], "values": {"band_gap_by_CAM-B3LYP_in_eV": 4.85}, "structure": {"cell": {"a": 4.863}, "sites": [["Li", "4a", 0, 0, 0], ["Zn", "4b", 0.5, 0.5, 0.5], ["N", "4c", 0.25, 0.25, 0.25]], "relaxed_in": "r²SCAN", "starting_structure": "a measured one from the Crystallography Open Database"}, "notes_on_the_results": {"notes": ["Band gap (CAM-B3LYP): 4.85 eV, direct, at Γ. r²SCAN's own gap is 1.05 eV, and direct."]}, "run_times": {"this_calculation": ["CAM-B3LYP single point (3 atoms, 8×8×8 k-mesh): 12 s on 16 vCPUs (Intel Xeon)."]}}